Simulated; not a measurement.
{"formula": "UOBr3", "space_group": "P4_2/mnm", "property": "refractive index and optical absorption", "method": {"name": "r²SCAN+rVV10 by independent particles, moved to HSE06's gap, without excitons, local fields, phonons or spin–orbit coupling", "program": "dft", "known_error": "We have no test on magnets, and in our tests on 54 other crystals with direct gaps over 1.2 eV, it missed the refractive index measured below the gap by 3% on average."}, "notes": ["Spin–orbit coupling, which is left out, splits a partly filled f shell, and may change the gap and this spectrum markedly.", "The onsets share the error of HSE06's gap. We have no test on such magnets, and in our tests on four magnetic dioxides of actinides HSE06 missed the measured gap by 0.3 eV on average.", "The remaining notes are on the crystal's structure and ground state.", "A partly filled 5f shell has several states in r²SCAN, and a calculation can end in one that is up to 0.1 eV per atom above the lowest, with another gap and another ranking of the magnetic orders.", "The ground state's moments on uranium are the spins alone, without the orbital moments that spin–orbit coupling brings. The real moments on uranium, and their order, may be quite different, or they may vanish.", "r²SCAN puts the filled 5f levels of uranium too high and the empty ones too low, so the real gap may be much wider than r²SCAN's, as it was by 1.5 to 2 eV in our tests of three dioxides.", "With spin–orbit coupling a gap in r²SCAN+rVV10 is usually too narrow, so it needn't be nearer the real one than the gap without.", "r²SCAN+rVV10 can choose the wrong magnetic order, or give one to a crystal that really has none."], "caution": "The crystal's structure or ground state is in some doubt; see the notes after the results.", "structure": {"cell": {"a": 12.056, "c": 4.09}, "sites": [["U", "4f", 0.1275, 0.1275, 0], ["O", "4g", 0.3787, 0.6213, 0], ["Br", "4g", 0.1098, 0.8902, 0], ["Br", "8i", 0.1159, 0.3463, 0]], "relaxed_in": "r²SCAN+rVV10", "starting_structure": "a guess, made by putting other elements into another crystal's structure, and relaxing or resizing it with learned potentials"}, "values": {"refractive_index_at_long_wavelengths": 2.04, "electronic_permittivity": 4.16, "refractive_index_at_589_nm": 2.14, "refractive_index_at_589_nm_by_polarisation": {"across c": 2.21, "along c": 1.99}, "birefringence_at_long_wavelengths": 0.166, "birefringence_at_589_nm": 0.224, "abbe_number": null, "onset_of_direct_absorption_at_1_per_μm_eV": 3.12, "onset_above_band_gap_eV": 0.56, "onset_of_direct_absorption_at_10_per_μm_eV": 3.44, "direct_absorption_at_589_nm_per_μm": 0, "efficiency_of_an_ideal_solar_cell_0.5_μm_thick_by_direct_absorption_percent": 3.7}, "ground_state": {"method": "r²SCAN+rVV10", "program": "dft", "energy_above_hull_meV_per_atom": 6, "magnetic_order": "antiferromagnetic"}, "notes_on_the_results": {"notes": ["Every transition is moved up by 1.24 eV, which makes the least direct gap 2.56 eV, as in HSE06. That is also its band gap.", "The transition across r²SCAN+rVV10's least direct gap is forbidden or nearly so: its Kane energy 2|p|²/m is under 0.01 eV. The first transition at that point whose mean Kane energy is 1 eV or more lies 1.42 eV higher.", "Direct absorption that is under 1 per μm, but can still matter in a thick piece, begins at the least direct gap of 2.56 eV.", "The polarisations' onsets lie close together: their spread, from where one reaches 1 per μm to where all do, is 0.06 eV.", "Up to 10 eV, the mean ε₂, smoothed by 0.1 eV, has 5 peaks, of which the lowest in energy and the most prominent are 4.1 at 4.1 eV, 3.2 at 5.8 eV, 2.6 at 6.6 eV and 3.8 at 7.2 eV.", "The mean index rises by 0.0997 from 656 to 486 nm, for an Abbe number of 11.5, which doesn't count, since the crystal absorbs at or near those wavelengths.", "Sunlight (AM1.5G) offers 5.5 mA/cm² above the band gap of 2.56 eV, of which a film 500 nm thick on a mirror, with no reflection at its front, absorbs 1.8. With only the radiative loss of a perfect absorber with that gap, a film's efficiency would be 3.7%.", "In a magnet one shift for all transitions is crude, and those within an ion's own shell, which colour many such crystals, are missing. Local fields would lower the index and the absorption most for light polarised perpendicular to its chains. With uranium, spin–orbit coupling could lower the edge by anything from almost nothing to about 1.2 eV, and no value from this spectrum is corrected for that. If p, d or f levels of uranium form a band edge, spin–orbit coupling mixes them, which can brighten a weak or forbidden transition, though not one that parity forbids. r²SCAN+rVV10 misplaces the f levels of uranium, so the transitions from or to them are unreliable.", "The remaining notes are on the crystal's structure and ground state.", "The crystal's relaxation moved far from the starting structure.", "The crystal lies 6 meV per atom above another structure of this formula, one built by analogy with a form of PaOBr₃, in space group C2/m.", "The ground state's band edges weren't searched for again with spin–orbit coupling, so its gap with that may be too wide."]}, "run_times": {"this_property": ["HSE06 single point with band energies, 2 runs (40 atoms, 4 k-points, bands at 4 k-points, spin-polarised): 17 to 21 min each on 32 vCPUs (Intel Xeon).", "PBEsol+U single point, 2 runs (40 atoms, 2 k-points, spin-polarised): 35 to 61 s each on 4 vCPUs (Intel Xeon).", "PBEsol+U search for the lowest filling of the orbitals (40 atoms, 2 k-points, spin-polarised, light settings): 6.0 min on 4 vCPUs (Intel Xeon).", "r²SCAN+rVV10 single point with independent-particle optics, 2 runs (40 atoms, 45 k-points, spin-polarised): 5.6 min (1 k-point for the optics, 158 empty bands) and 54 min (304 empty bands, k·p interpolation between the k-points) on 16 vCPUs (Intel Xeon).", "Together these used 36 vCPU-hours."]}}